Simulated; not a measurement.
{"formula": "K6AuCl5", "space_group": "C2/m", "property": "Mössbauer parameters", "of": {"nucleus": "197Au"}, "method": {"name": "r²SCAN+rVV10", "program": "dft", "known_error": "Those of linear gold(I) were 11 to 38% too small, and those of square-planar gold(III) up to 1.9 mm/s off, most of all where the measured one is near zero."}, "notes": ["Spin–orbit coupling is left out, which can move the gradients at and beside Au. In our tests it moved some heavy elements' by next to nothing, and Bi's in Bi₂Se₃ by over half.", "The line was fitted to shifts from −1.47 to +2.45 mm/s, so one outside that range may be further off.", "The remaining notes are on the crystal's structure and ground state.", "In our tests on compounds of Rh, Ir, Pd, Pt or Au with oxygen or a halogen, the gap in r²SCAN+rVV10 was typically 30 to 50% narrower than HSE06's, which may itself be too wide.", "With spin–orbit coupling a gap in r²SCAN+rVV10 is usually too narrow, so it needn't be nearer the real one than the gap without."], "structure": {"cell": {"a": 7.711, "b": 13.349, "c": 7.708, "beta": 109.51}, "sites": [["K", "4i", 0.2579, 0, 0.7447], ["K", "8j", 0.2434, 0.3284, 0.7453], ["Au", "2a", 0, 0, 0], ["Cl", "2d", 0, 0.5, 0.5], ["Cl", "4g", 0, 0.3331, 0], ["Cl", "4h", 0, 0.1643, 0.5]], "relaxed_in": "r²SCAN+rVV10", "starting_structure": "a calculated one from the Alexandria database"}, "values": {"sites": {"Au": {"isomer_shift_mm_per_s": null, "quadrupole_splitting_mm_per_s": -0.03, "Vzz_1e21_V_per_m2": -0.26, "asymmetry": 0.25, "Vzz_axis": "along c"}}}, "ground_state": {"method": "r²SCAN+rVV10", "program": "dft", "energy_above_hull_meV_per_atom": 30, "magnetic_order": "none"}, "notes_on_the_results": {"notes": ["The parameters are for atoms at rest. Velocities are for the γ ray of 77.3 keV. The splitting has the sign of eQVzz, for the ground level's tabulated quadrupole moment Q of +547 mb (Stone, IAEA, INDC(NDS)-0833, 2021).", "At Au the isomer shift comes out as +9.19 mm/s.", "By Löwdin's projections in the DFT code, Au's d orbitals hold 9.96 electrons, and dxy + dx²−y² − (dxz + dyz)/2 − dz² is 0.00, with z along the axis of Vzz. These counts move charge from anions to cations, so they compare only between sites with like neighbours, and to about 0.03 electron. A positive imbalance makes Vzz more positive, but uneven p orbitals, which aren't counted, often outweigh it.", "The isomer shift is against a source in Pt, from the density at the nucleus by a straight line that is fitted to the measured shifts of 12 sites. It misses those by nearly a fifth of their range, so the shift isn't given as a value."]}, "run_times": {"this_property": ["r²SCAN+rVV10 single point with electric field gradients (12 atoms, 96 k-points): 38 s on 4 vCPUs (Intel Xeon).", "r²SCAN+rVV10 single point (12 atoms, 96 k-points): 20 s on 16 vCPUs (Intel Xeon).", "Together these used 7.9 vCPU-minutes."]}}